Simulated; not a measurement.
{"material": "amorphous SiO₂/largely crystalline HfO₂ with an oxide layer of 75% Y and 25% Sr", "family": "dipole layers between amorphous silica and largely crystalline hafnia", "design": {"dopant": "Sr", "codopant": "Y", "share": 75}, "added_cations_1e14_per_cm2": {"Sr": 1.81, "Y": 5.44}, "method": "Learned potentials made this structure. NEP89 quenched the two films, and PET-MAD relaxed them, and then, with every mass set to 25 u, melted the middle of the stack at 5000 K, held it at 3200 K for 4.5 ps, cooled it to 1400 K in 9 ps and then to 100 K, and relaxed it. r²SCAN at 500 eV (PAW, Γ point, dipole correction) then relaxed it for up to 12 steps, towards 0.12 eV/Å. Atoms tagged 0 stayed where the potentials put them, and those tagged 2 moved as one body. The undoped stacks' and crystalline oxides' values were calculated beforehand in the DFT code, with the same PAW files. A threshold shift is the vacuum step of a blank, which is the same stack with a layer of HfO₂, less this stack's.", "check_against_measurements": "This method missed its check: for six elements, differences between mean shifts were 0.32 V off, where 0.25 was allowed and predicting no change gives 0.44. That supports a large change's direction, and not its size. The other quantities are unchecked. Measured with Sr alone, in other stacks: the most negative of five caps of unknown dose (Kirsch et al., Applied Physics Letters, 2008), whose shifts were 0.25 to 0.6 V in size (Sivasubramani et al., VLSI Symposium 2007). Measured with Y alone, in other stacks: −0.14 V for 0.1 nm of its oxide, and −0.22 V for 0.7 nm (Zheng et al., IEEE Transactions on Electron Devices, 2022).", "limits": "There is no silicon channel, gate metal or fixed charge, and the layer was put at the interface by hand. The potentials have no explicit long-range electrostatics. PET-MAD's energies favour large dipoles more than r²SCAN's do, so it probably exaggerates differences between layers. The slab's free faces can set its gap. The melt's height is fixed by an assumed volume for each oxide, which the added thickness mostly repeats.", "note": "This is one small glass. Its step scatters from glass to glass by 0.6 to 1.2 V, depending on the layer, so only the mean of many is a prediction. A state's shares are as the DFT code divides it among the atoms, and another division would give other shares.", "zero_of_the_shifts": "The blank only adds HfO₂ to HfO₂, which should shift nothing, yet its vacuum step lies 0.26 ± 0.05 V from that of the stack with no layer, for an unknown cause. So the zero of these shifts is unsure by about that much, and those from the blank were mostly more negative than the measured ones.", "threshold_shift_of_all_cells_V": {"mean": -0.587, "standard_error": 0.08, "cells": 128, "mean_from_the_stack_with_no_layer": -0.322}, "r2SCAN": {"vacuum_step_hafnia_less_silica_eV": -0.565, "slab_gap_eV": 4.114, "highest_filled_state_shares": {"O": 0.96, "Si": 0.0, "Hf": 0.04, "Sr": 0.0, "Y": 0.0}, "lowest_empty_state_shares": {"O": 0.56, "Si": 0.04, "Hf": 0.12, "Sr": 0.04, "Y": 0.23}, "threshold_shift_V": -0.352, "largest_force_left_eV_per_angstrom": 0.114, "dopants": {"Sr": {"effective_coordination_number": 5.21, "oxygen_bond_angstrom": 2.573, "share_of_its_oxygens_on_Si": 0.4, "share_of_its_oxygens_on_Hf": 0.6}, "Y": {"effective_coordination_number": 5.02, "oxygen_bond_angstrom": 2.23, "share_of_its_oxygens_on_Si": 0.59, "share_of_its_oxygens_on_Hf": 0.45}}, "Si_O_Si_bridges": 41, "oxygens_on_one_Si": 14, "O_O_bonds": 0}, "structure_from_the_learned_potentials": {"cell_angstrom": [10.5, 10.5, 30.0], "elements": "O O O O O O O O O O Si O O Si O Si O Si Si Si O O Si O Si Si O O O O O O O O O Si Si Si Si O O O O Si Si Si Si O O O O O O Si O Si Si Si O Si Si O O O Si O O O O O O O O O Hf O O Hf O O O O Hf Hf O Hf Hf O O O O O O O Hf Hf Hf O O O Hf O O O O Hf O O O O O Hf Hf O O O O Hf O O O Hf Hf O O Hf Hf O O O Hf O Hf O O Hf Hf O Hf O Hf O O O Sr Y O Sr O O Y O O O Y O O Y O O Y Y O", "tags": "1111110101100110011011001100011111101000000011001010110101000101010000002122121222221111211211111221122111122212122222112121221122222111112122111111111111111111111", "positions_angstrom": [[9.994, 7.886, 13.344], [5.622, 5.548, 13.455], [9.705, 9.894, 11.388], [1.299, 0.59, 10.404], [9.575, 4.053, 10.886], [0.871, 7.469, 16.884], [4.453, 9.65, 7.193], [5.805, 7.843, 14.861], [8.537, 1.467, 6.745], [10.195, 5.137, 13.15], [4.241, 5.848, 12.566], [7.376, 3.233, 5.432], [0.946, 4.693, 7.434], [3.488, 2.858, 12.851], [5.746, 0.387, 11.15], [6.876, 3.673, 9.355], [5.668, 2.308, 6.957], [5.61, 0.881, 12.711], [1.661, 2.143, 10.739], [7.638, 4.477, 6.473], [7.299, 4.859, 10.328], [7.008, 2.117, 9.805], [7.037, 1.801, 6.217], [3.736, 7.984, 9.252], [10.049, 3.676, 12.384], [10.428, 10.292, 9.973], [4.227, 7.091, 6.846], [0.634, 2.072, 7.025], [2.06, 8.692, 7.327], [1.579, 8.911, 12.076], [3.414, 4.474, 12.836], [4.384, 5.86, 10.934], [0.168, 10.258, 13.864], [0.88, 2.827, 11.991], [0.781, 4.989, 15.994], [10.15, 5.696, 7.457], [9.257, 6.475, 13.039], [1.544, 3.213, 7.763], [5.978, 0.838, 9.604], [6.539, 0.26, 5.84], [0.088, 8.867, 9.159], [5.784, 6.479, 8.822], [7.687, 3.846, 7.971], [4.573, 2.698, 8.083], [6.445, 6.394, 14.59], [4.96, 7.091, 10.041], [0.469, 8.68, 7.577], [9.09, 5.178, 6.332], [6.243, 5.7, 16.06], [5.279, 3.87, 8.997], [1.556, 0.776, 16.482], [10.352, 9.984, 6.801], [3.136, 2.14, 11.423], [0.134, 9.225, 12.6], [9.738, 0.863, 8.932], [1.444, 5.969, 17.061], [5.798, 6.813, 7.215], [8.834, 5.38, 10.361], [4.536, 1.378, 9.038], [9.944, 0.983, 7.331], [3.575, 8.362, 7.663], [8.836, 6.562, 11.462], [6.461, 5.6, 6.386], [2.748, 2.508, 14.23], [6.073, 9.755, 7.056], [6.873, 0.58, 13.7], [9.519, 5.755, 8.95], [6.605, 8.215, 6.904], [3.15, 3.108, 7.422], [6.627, 10.364, 8.472], [1.504, 2.949, 9.35], [10.481, 7.232, 7.06], [4.773, 1.252, 22.751], [9.911, 5.477, 20.97], [1.271, 7.974, 24.141], [1.268, 9.227, 22.557], [9.994, 2.793, 20.849], [6.52, 5.389, 23.04], [7.683, 8.365, 19.458], [1.273, 6.502, 22.753], [6.519, 4.014, 24.511], [8.267, 9.229, 22.558], [10.02, 5.391, 23.04], [4.773, 2.722, 24.142], [5.051, 8.41, 19.105], [1.202, 1.687, 20.419], [10.095, 0.809, 17.704], [5.103, 2.425, 12.972], [8.27, 6.505, 22.75], [5.03, 3.366, 18.913], [2.805, 8.016, 20.454], [1.274, 3.976, 22.561], [8.409, 5.769, 18.919], [6.569, 5.947, 20.936], [3.31, 4.516, 18.882], [1.205, 9.115, 20.441], [3.466, 0.958, 17.297], [3.022, 1.574, 24.568], [3.02, 4.015, 24.519], [3.352, 5.436, 20.729], [8.211, 1.781, 20.523], [10.016, 1.576, 24.568], [3.023, 6.826, 24.568], [4.727, 0.675, 18.888], [1.241, 0.086, 18.975], [6.613, 4.499, 19.493], [5.027, 5.858, 18.825], [6.52, 9.266, 24.516], [8.271, 1.257, 22.742], [4.771, 6.504, 22.749], [9.658, 2.017, 16.164], [10.018, 0.14, 23.041], [4.674, 1.868, 20.487], [6.519, 6.823, 24.567], [10.021, 6.825, 24.566], [4.777, 9.228, 22.556], [4.768, 3.977, 22.56], [3.02, 0.14, 23.04], [2.98, 3.024, 17.212], [8.207, 3.292, 19.043], [1.27, 1.252, 22.757], [4.515, 7.087, 20.545], [4.772, 7.973, 24.14], [3.578, 9.432, 16.423], [3.021, 9.266, 24.509], [8.271, 2.724, 24.137], [6.488, 9.831, 18.966], [6.515, 0.394, 20.855], [8.271, 3.981, 22.555], [6.525, 1.572, 24.565], [8.27, 7.974, 24.142], [10.019, 4.017, 24.512], [6.523, 0.137, 23.04], [2.864, 2.862, 20.102], [8.334, 0.63, 18.817], [9.976, 4.284, 19.384], [8.578, 7.03, 20.575], [3.561, 7.187, 13.08], [1.271, 2.725, 24.145], [6.496, 2.903, 20.826], [3.022, 5.387, 23.045], [10.016, 9.267, 24.513], [10.204, 0.23, 20.985], [2.905, 0.484, 21.002], [4.782, 3.676, 15.54], [3.679, 8.956, 11.866], [4.932, 1.366, 16.117], [8.782, 7.693, 17.22], [3.104, 5.929, 17.091], [9.79, 9.753, 16.486], [5.492, 9.955, 15.243], [10.246, 7.946, 19.996], [8.028, 6.42, 14.123], [4.437, 10.401, 13.29], [1.316, 9.28, 15.676], [9.188, 2.72, 13.311], [1.187, 5.24, 18.561], [1.219, 2.923, 15.782], [5.543, 8.159, 11.036], [6.596, 9.254, 17.044], [4.874, 7.403, 17.121], [8.947, 0.974, 14.427], [0.456, 2.546, 18.595]]}, "structure_after_r2SCAN": {"cell_angstrom": [10.5, 10.5, 30.0], "elements": "O O O O O O O O O O Si O O Si O Si O Si Si Si O O Si O Si Si O O O O O O O O O Si Si Si Si O O O O Si Si Si Si O O O O O O Si O Si Si Si O Si Si O O O Si O O O O O O O O O Hf O O Hf O O O O Hf Hf O Hf Hf O O O O O O O Hf Hf Hf O O O Hf O O O O Hf O O O O O Hf Hf O O O O Hf O O O Hf Hf O O Hf Hf O O O Hf O Hf O O Hf Hf O Hf O Hf O O O Sr Y O Sr O O Y O O O Y O O Y O O Y Y O", "tags": "1111110101100110011011001100011111101000000011001010110101000101010000002122121222221111211211111221122111122212122222112121221122222111112122111111111111111111111", "positions_angstrom": [[10.169, 7.785, 13.29], [5.752, 5.526, 13.27], [9.764, 9.854, 11.41], [1.308, 0.592, 10.407], [9.588, 3.996, 10.853], [1.164, 7.28, 16.757], [4.453, 9.65, 7.193], [5.853, 7.694, 14.784], [8.537, 1.467, 6.745], [10.22, 5.034, 13.134], [4.279, 5.799, 12.544], [7.376, 3.233, 5.432], [0.946, 4.693, 7.434], [3.616, 2.775, 12.799], [5.79, 0.3, 11.114], [6.876, 3.673, 9.355], [5.668, 2.308, 6.957], [5.724, 0.777, 12.681], [1.712, 2.136, 10.727], [7.638, 4.477, 6.473], [7.313, 4.85, 10.333], [7.0, 2.119, 9.812], [7.037, 1.801, 6.217], [3.736, 7.984, 9.252], [10.073, 3.594, 12.344], [10.443, 10.288, 9.972], [4.227, 7.091, 6.846], [0.634, 2.072, 7.025], [2.06, 8.692, 7.327], [1.613, 8.638, 11.674], [3.538, 4.389, 12.852], [4.297, 5.845, 10.903], [0.559, 10.095, 13.688], [0.96, 2.833, 11.981], [0.945, 4.806, 15.896], [10.15, 5.696, 7.457], [9.361, 6.409, 12.999], [1.544, 3.213, 7.763], [5.978, 0.838, 9.604], [6.539, 0.26, 5.84], [0.088, 8.867, 9.159], [5.784, 6.479, 8.822], [7.687, 3.846, 7.971], [4.573, 2.698, 8.083], [6.547, 6.285, 14.477], [4.927, 7.058, 10.028], [0.469, 8.68, 7.577], [9.09, 5.178, 6.332], [6.388, 5.527, 15.909], [5.279, 3.87, 8.997], [1.785, 0.567, 16.313], [10.352, 9.984, 6.801], [3.208, 2.118, 11.359], [0.318, 9.063, 12.451], [9.738, 0.863, 8.932], [1.692, 5.766, 16.928], [5.798, 6.813, 7.215], [8.858, 5.338, 10.354], [4.536, 1.378, 9.038], [9.944, 0.983, 7.331], [3.575, 8.362, 7.663], [8.906, 6.523, 11.443], [6.461, 5.6, 6.386], [2.9, 2.355, 14.16], [6.073, 9.755, 7.056], [7.03, 0.446, 13.599], [9.519, 5.755, 8.95], [6.605, 8.215, 6.904], [3.15, 3.108, 7.422], [6.627, 10.364, 8.472], [1.504, 2.949, 9.35], [10.481, 7.232, 7.06], [5.083, 0.981, 22.545], [10.197, 5.228, 20.764], [1.58, 7.702, 23.935], [1.578, 8.956, 22.352], [10.29, 2.548, 20.632], [6.829, 5.118, 22.834], [8.014, 8.137, 19.254], [1.583, 6.231, 22.547], [6.829, 3.743, 24.305], [8.576, 8.958, 22.352], [10.33, 5.119, 22.835], [5.082, 2.451, 23.936], [5.392, 8.182, 18.983], [1.491, 1.449, 20.217], [10.345, 0.562, 17.502], [5.231, 2.33, 12.901], [8.58, 6.234, 22.545], [5.307, 3.15, 18.71], [3.108, 7.769, 20.204], [1.583, 3.705, 22.355], [8.706, 5.542, 18.706], [6.874, 5.704, 20.731], [3.574, 4.298, 18.726], [1.513, 8.872, 20.226], [3.655, 0.738, 17.213], [3.332, 1.303, 24.362], [3.33, 3.744, 24.313], [3.631, 5.194, 20.581], [8.489, 1.571, 20.341], [10.325, 1.304, 24.362], [3.332, 6.554, 24.363], [5.029, 0.443, 18.722], [1.561, -0.137, 18.756], [6.888, 4.27, 19.281], [5.261, 5.646, 18.661], [6.83, 8.994, 24.31], [8.58, 0.986, 22.536], [5.08, 6.233, 22.543], [9.87, 1.76, 15.96], [10.328, -0.132, 22.836], [4.964, 1.631, 20.306], [6.829, 6.552, 24.362], [10.33, 6.554, 24.361], [5.086, 8.957, 22.35], [5.077, 3.706, 22.354], [3.33, -0.132, 22.835], [3.196, 2.815, 17.101], [8.479, 3.059, 18.846], [1.579, 0.981, 22.552], [4.808, 6.84, 20.389], [5.082, 7.702, 23.934], [3.81, 9.242, 16.35], [3.33, 8.995, 24.304], [8.58, 2.452, 23.931], [6.802, 9.605, 18.805], [6.826, 0.169, 20.672], [8.58, 3.71, 22.349], [6.835, 1.301, 24.359], [8.579, 7.703, 23.936], [10.328, 3.746, 24.306], [6.832, -0.134, 22.834], [3.155, 2.612, 19.91], [8.624, 0.409, 18.649], [10.248, 4.05, 19.178], [8.88, 6.788, 20.376], [3.579, 7.112, 13.12], [1.58, 2.454, 23.939], [6.778, 2.692, 20.624], [3.331, 5.116, 22.839], [10.325, 8.996, 24.307], [10.54, -0.029, 20.781], [3.2, 0.234, 20.799], [4.978, 3.484, 15.477], [3.716, 8.881, 11.874], [5.108, 1.185, 16.027], [9.018, 7.449, 17.006], [3.349, 5.688, 16.91], [10.039, 9.522, 16.276], [5.729, 9.814, 15.175], [10.552, 7.706, 19.812], [8.142, 6.416, 14.083], [4.552, 10.307, 13.277], [1.594, 9.064, 15.535], [9.213, 2.568, 13.188], [1.466, 5.032, 18.424], [1.414, 2.738, 15.735], [5.546, 8.075, 11.06], [6.893, 9.063, 16.877], [5.054, 7.227, 16.997], [9.203, 0.741, 14.211], [0.717, 2.315, 18.356]]}, "run_times": ["melt and quench of 2 cells with the learned potential PET-MAD, 64 runs (163 atoms): 2,223 to 6,086 s each on 4 vCPUs (AMD EPYC, Intel Xeon).", "r²SCAN relaxation, 128 runs (163 atoms): 107 to 1,267 s each on 16 vCPUs (AMD EPYC, Intel Xeon).", "HSE06 single point, 4 runs (163 atoms): 440 to 743 s each on 16 vCPUs (AMD EPYC)."]}